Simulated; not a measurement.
{"formula": "K2TiSi3O9", "space_group": "R3", "property": "elastic stiffness", "method": {"name": "r²SCAN, from the stresses under strains of about 1% with the atoms relaxed, at 0 K", "program": "dft", "known_error": "In our tests of r²SCAN on semiconductors and insulators without moments, the bulk modulus was typically 6% from the measured one (167 crystals), and the shear modulus 4%, mostly too high (57)."}, "notes": ["The constants are the independent ones, in Voigt's notation, with x along a and y in the plane of a and b.", "The first three moduli are a polycrystal's, as Hill's means of Reuss's and Voigt's bounds, and they give the sound speeds and the Debye temperature. The hydrostatic bulk modulus is a single crystal's, in the limit of zero pressure. The minimum conductivity is Cahill's estimate of what vibrations alone would carry in the same solid fully disordered, at high temperature, and isn't the crystal's.", "An elastically stable crystal can still have unstable vibrations.", "The remaining notes are on the crystal's structure and ground state.", "In a wide-gap oxide of Ti, V, Nb, Ta, Mo or W, the gap in r²SCAN is typically 0 to 15% below the measured edge of absorption, by our tests."], "structure": {"cell": {"a": 10.049, "c": 14.774}, "sites": [["K", "3a", 0, 0, 0], ["K", "9b", 0.0054, 0.7733, 0.5002], ["Ti", "3a", 0, 0, 0.2759], ["Ti", "3a", 0, 0, 0.758], ["Si", "9b", 0.0696, 0.3445, 0.3305], ["Si", "9b", 0.1189, 0.35, 0.8298], ["O", "9b", 0.0325, 0.3564, 0.2235], ["O", "9b", 0.045, 0.1763, 0.3516], ["O", "9b", 0.0783, 0.8943, 0.8352], ["O", "9b", 0.0885, 0.3867, 0.7255], ["O", "9b", 0.179, 0.1272, 0.1967], ["O", "9b", 0.1848, 0.092, 0.6827]], "relaxed_in": "r²SCAN", "starting_structure": "a measured one from the Crystallography Open Database"}, "values": {"bulk_modulus_GPa": 49.5, "shear_modulus_GPa": 43.3, "young_modulus_GPa": 101, "poisson_ratio": 0.16, "elastically_stable": true, "elastic_constants_GPa": {"C11": 115, "C12": 30.4, "C13": 17.6, "C33": 90.4, "C44": 46.3, "C14": -6.3, "C15": -4.3}, "density_g_per_cm3": 2.73, "hydrostatic_bulk_modulus_GPa": 48.9, "bulk_modulus_bounds_GPa": [48.9, 50.2], "shear_modulus_bounds_GPa": [42.6, 44.0], "universal_anisotropy_index": 0.19, "bulk_over_shear_modulus": 1.14, "young_moduli_along_x_y_z_GPa": [103, 103, 86.1], "linear_compressibilities_along_x_y_z_per_TPa": [5.82, 5.82, 8.8], "longitudinal_sound_speed_km_per_s": 6.26, "transverse_sound_speed_km_per_s": 3.98, "mean_sound_speed_km_per_s": 4.38, "debye_temperature_K": 536, "minimum_lattice_thermal_conductivity_W_per_m_K": 1.3}, "ground_state": {"method": "r²SCAN", "program": "dft", "energy_above_hull_meV_per_atom": 5, "magnetic_order": "none"}, "notes_on_the_results": {"notes": ["The remaining notes are on the crystal's structure and ground state.", "The crystal lies 5 meV per atom above another structure of this formula, a measured one (COD 9007381) in space group P6_3/m."]}, "run_times": {"this_property": ["r²SCAN relaxation in a fixed cell for the elastic constants, 2 runs (30 atoms, 50 k-points, 6 steps): 1.8 to 3.5 min each on 4 vCPUs (Intel Xeon 6975P-C).", "r²SCAN relaxation in a fixed cell for the elastic constants, 3 runs (30 atoms, 50 k-points): from 4 s (4 steps) to 5 s (6 steps) on one H100 GPU, summing to 13 s.", "Together these used 21 vCPU-minutes and 13 s of an H100."]}}